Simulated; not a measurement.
{"formula": "SiO2", "space_group": "P6_222", "property": "Seebeck coefficient against doping and temperature", "of": {"carriers": "holes"}, "method": {"name": "Boltzmann equation at a constant relaxation time, on r²SCAN's bands with spin–orbit coupling", "program": "The DFT code and BoltzTraP2 26.3.1"}, "notes": ["BoltzTraP2 interpolated the bands from 95 k-points that symmetry leaves distinct, and misses further points near the edges by about 2 meV.", "Each mass is that of one parabolic band with as many holes and the same conductivity or Seebeck coefficient.", "The values without an axis are for grains of all orientations side by side.", "While one sign of carrier conducts, the coefficient depends on how the relaxation time changes with energy, and not on its length. The second set of values has scattering in proportion to the density of states, which in doped crystals missed measurements by more, nearly always falling short, and sometimes had the wrong sign.", "Doping only moves the Fermi level in the static crystal's bands, which is crude at 10²¹ per cm³. Phonon drag and polarons are left out, and whether the crystal can be so doped or so heated isn't calculated.", "The remaining notes are on the crystal's structure and ground state.", "A real form can lie above another if it is made at high pressure or temperature. DFT can also misrank two forms, as r²SCAN puts rutile above anatase, and hcp Co above bcc.", "The gap in r²SCAN is typically 20 to 30% too narrow, by our tests."], "caution": "Some of these results are doubtful; see the notes after them.", "structure": {"cell": {"a": 5.06, "c": 5.54}, "sites": [["Si", "3c", 0.5, 0, 0], ["O", "6j", 0.2083, 0.4166, 0.5]], "relaxed_in": "r²SCAN", "starting_structure": "a measured one from the Crystallography Open Database"}, "values": {"net_doping_per_cm3": [1e+18, 1e+19, 1e+20, 1e+21], "seebeck_coefficient_microvolt_per_K": {"300 K": [787, 589, 392, 204], "600 K": [851, 653, 455, 257], "900 K": [877, 679, 480, 281]}, "seebeck_coefficient_with_scattering_by_density_of_states_microvolt_per_K": {"300 K": [696, 499, 307, 154], "600 K": [837, 639, 442, 255], "900 K": [881, 682, 484, 288]}, "seebeck_coefficient_by_axis_microvolt_per_K": {"a": {"300 K": [776, 578, 380, 193], "600 K": [848, 650, 451, 255], "900 K": [879, 681, 482, 284]}, "c": {"300 K": [798, 600, 403, 214], "600 K": [854, 656, 457, 258], "900 K": [875, 677, 478, 278]}}, "conductivity_over_relaxation_time_1e18_per_ohm_m_s": {"300 K": [0.0078, 0.078, 0.77, 7.3], "600 K": [0.0064, 0.064, 0.64, 6.2], "900 K": [0.0057, 0.057, 0.57, 5.6]}, "conductivity_over_relaxation_time_by_axis_1e18_per_ohm_m_s": {"a": {"300 K": [0.0058, 0.058, 0.58, 5.3], "600 K": [0.0045, 0.045, 0.45, 4.3], "900 K": [0.004, 0.04, 0.4, 3.9]}, "c": {"300 K": [0.012, 0.12, 1.2, 11], "600 K": [0.01, 0.1, 1.0, 10], "900 K": [0.0091, 0.091, 0.91, 8.9]}}, "fermi_level_below_the_valence_band_top_eV": {"300 K": [-0.16, -0.1, -0.04, 0.03], "600 K": [-0.39, -0.27, -0.15, -0.03], "900 K": [-0.63, -0.45, -0.27, -0.09]}, "conductivity_mass_in_electron_masses": {"300 K": [3.6, 3.6, 3.6, 3.8], "600 K": [4.4, 4.4, 4.4, 4.5], "900 K": [5.0, 5.0, 5.0, 5.1]}, "seebeck_mass_in_electron_masses": {"300 K": [9.7, 9.7, 9.8, 9.9], "600 K": [8.0, 8.0, 8.0, 7.7], "900 K": [6.5, 6.5, 6.5, 6.3]}, "highest_power_factor_over_relaxation_time_1e10_W_per_m_K2_s": {"300 K": 31, "600 K": 41, "900 K": 44}, "doping_at_that_power_factor_per_cm3": {"300 K": 1e+21, "600 K": 1e+21, "900 K": 1e+21}, "seebeck_coefficient_at_that_power_factor_microvolt_per_K": {"300 K": 204, "600 K": 257, "900 K": 281}, "gap_of_these_bands_eV": 6.29}, "ground_state": {"method": "r²SCAN", "program": "dft", "energy_above_hull_meV_per_atom": 10, "magnetic_order": "none"}, "notes_on_the_results": {"notes": ["The bands have a gap of 6.29 eV, against a gap of 6.29 eV without spin–orbit coupling.", "Within 0.3 eV of their top, the valence bands have maxima at A (one valley, shared by 2 bands) and at M (3 valleys, 0.01 eV lower). Valleys with a barrier of under 15 meV between them count as one.", "The highest power factor is sought among the dopings of 10¹⁷ to 10²¹ per cm³ that give the coefficient the carriers' own sign, and leave the Fermi level within 0.5 eV of the gap. At 300, 600 and 900 K it is still rising at one of those limits.", "The remaining notes are on the crystal's structure and ground state.", "The crystal lies 10 meV per atom above another structure of this formula, a measured one (COD 9005017) in space group P3_221."], "on_the_method": {"known_error": "In our only tests with gaps over 1 eV in r²SCAN, on three oxides and TiCoSb, whose gaps reach 2.2 eV, it fell short of all 14 measured coefficients, typically by a third."}}, "run_times": {"this_property": ["r²SCAN+SOC single point with band energies, 2 runs (9 atoms, 100 k-points): 9 s (bands at 40 k-points) and 12 s (bands at 95 k-points) on 16 vCPUs (AMD EPYC).", "BoltzTraP2, band interpolation and Boltzmann transport (9 atoms, 12 bands, 95 irreducible k-points): 7 s on 4 vCPUs (AMD EPYC).", "BoltzTraP2, band interpolation and search for valleys (9 atoms, 12 bands, 95 irreducible k-points): 2 s on 4 vCPUs (AMD EPYC).", "Together these used 6.2 vCPU-minutes."]}}